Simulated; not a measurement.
{"material": "amorphous Hf₀.₈Mg₀.₂O₁.₈ on monolayer MoSe₂", "family": "amorphous insulators on monolayer channels", "design": {"channel": "MoSe2", "host": "Hf", "guest": "Mg", "share": 0.2, "nitrogen": 0}, "what": "one periodic stack of amorphous Hf₀.₈Mg₀.₂O₁.₈ and monolayer MoSe₂, with two interfaces", "formula": "Hf36Mg9Mo12H8O85Se24", "method": "A stack is periodic, with one perfect trigonal prismatic sheet of 12 formula units between the two faces of a film of the insulator. The film was melted and quenched alone by the learned potential PET-MAD, with every mass set to 25 u, and four hydrogens on each face, which extra anions balance (two H₂O in an oxide). Restraints kept it within 21 Å, the anions apart, and each hydrogen on an anion near its face. That potential, with D3's dispersion, laid the sheet on the film and set the stack's height. Then r²SCAN+rVV10 relaxed its atoms for up to about eight steps at Γ, and r²SCAN at one other k-point lined up the sheet and the film's middle by the potentials at their atoms. The insulator's edges are medians over 6 cells of the glass alone, which PET-MAD quenched and r²SCAN relaxed. They are from PBE0 with 1/ε∞ of exact exchange, in one snapshot of PET-MAD's zero-point and 300 K vibrations. The sheet is cut from the 2H crystal, as r²SCAN+rVV10 relaxes that. Its edges are the free sheet's in HSE06, each moved as spin–orbit coupling moves r²SCAN's. The code is our DFT code, but for the crystal, the spin–orbit shifts and the glass's ε∞, which are VASP's.", "check_against_measurements": {"summary": "This method failed its check, against 20 barriers for holes by photoemission on MoS₂ and WS₂ of one or more layers. A change of insulator was 1.31 eV off (root mean square), where 0.5 was allowed and predicting no change gives 1.28. The values were 1.0 eV off, and the worst, one each of TiO₂ and ZnO, 2.5 eV. Three changes of channel on silica were 0.95 eV off, against 0.57. Six conduction edges by internal photoemission were from 0.4 eV too low to 1.4 eV too high. These figures are from before hydrogen was tethered to the anions in the melt. The channel's gap, which the barrier for electrons subtracts, is unchecked, as are the density, the permittivity and the bonds.", "properties": {}}, "caveats": ["The barriers rest on the dipoles of the film's faces, which the potential and the assumed amount of hydrogen set, and the standard errors leave that out. The potential feels no long-range field, and nothing keeps a film unpolarised. So a stack's barriers are for the film's middle, between faces whose own can differ by 2 eV. An insulator that is grown on a sheet may meet it quite differently, and its screening of the sheet's gap isn't included.", "A stack has a gap if r²SCAN gives it over 0.3 eV at its one k-point. The others are averaged in, and the mean is unsound if they are the majority.", "By our own rule, a cell is partly crystallised if its cations' strongest Bragg peak is over half a perfect crystal's. Glassy ones have 0.15 to 0.4 of it, and some lie between.", "The hybrid's gaps of these glasses can miss those of real films by about 2 eV either way. Silica's is 9.9 eV against a measured 8.9 (Afanas'ev and Stesmans, 2000).", "The quick quench leaves defects in some films, such as molecules of water, or silicon with under four anions."], "this_stack": {"electron_barrier_ev": 2.034, "hole_barrier_ev": 2.356, "r2scan_gap_at_one_k_point_ev": 2.002}, "mean_of_all_stacks": {"electron_barrier_ev": 2.124, "hole_barrier_ev": 2.266, "percent_with_a_gap": 100.0}, "partly_crystallised": false, "strongest_bragg_peak_of_the_cations": 0.261, "closest_pair_across_without_hydrogen": {"atoms": "Se–O", "angstrom": 3.0}, "hydrogens_on_no_anion": 0, "oxygens_with_two_or_more_hydrogens": 0, "quench_ps": 14.4, "structure_from_learned_potential": {"lattice_angstrom": [[11.46, 0.0, 0.0], [-5.73, 9.924, 0.0], [0.0, 0.0, 25.388]], "sites_fractional": [["Mo", 0.1643, 0.6688, 0.0672], ["Se", 0.8303, 0.3351, 0.0022], ["Se", 0.8306, 0.3362, 0.1326], ["Mo", 0.3306, 0.0015, 0.0675], ["Se", 0.9973, 0.6688, 0.0022], ["Se", 0.9971, 0.6684, 0.1322], ["Mo", 0.1634, 0.1681, 0.0675], ["Se", 0.8302, 0.8354, 0.0022], ["Se", 0.8295, 0.8339, 0.1326], ["Mo", 0.3288, 0.5004, 0.067], ["Se", 0.9965, 0.1679, 0.0023], ["Se", 0.9969, 0.1686, 0.1329], ["Mo", 0.4954, 0.8341, 0.0676], ["Se", 0.1626, 0.5012, 0.002], ["Se", 0.1632, 0.5018, 0.1324], ["Mo", 0.4965, 0.3348, 0.0673], ["Se", 0.1639, 0.0018, 0.0024], ["Se", 0.1636, 0.0014, 0.1325], ["Mo", 0.663, 0.6678, 0.0671], ["Se", 0.3295, 0.3339, 0.002], ["Se", 0.33, 0.3349, 0.1325], ["Mo", 0.8308, 0.0018, 0.0678], ["Se", 0.4965, 0.6684, 0.002], ["Se", 0.495, 0.6658, 0.1318], ["Mo", 0.6636, 0.1705, 0.0677], ["Se", 0.3308, 0.8356, 0.0016], ["Se", 0.3299, 0.8347, 0.1328], ["Mo", 0.8304, 0.5018, 0.0672], ["Se", 0.4968, 0.1685, 0.0022], ["Se", 0.4964, 0.1689, 0.1327], ["Mo", 0.9971, 0.8351, 0.0674], ["Se", 0.6633, 0.5013, 0.002], ["Se", 0.6635, 0.5016, 0.1322], ["Mo", 0.9967, 0.3349, 0.0675], ["Se", 0.6635, 0.003, 0.004], ["Se", 0.663, 0.0028, 0.1321], ["Hf", 0.8205, 0.887, 0.4948], ["Hf", 0.9982, 0.6634, 0.5473], ["O", 0.7003, 0.3517, 0.5886], ["O", 0.51, 0.0575, 0.5547], ["O", 0.8986, 0.5372, 0.4863], ["O", 0.4113, 0.4393, 0.3587], ["Mg", 0.3225, 0.7639, 0.4291], ["O", 0.7795, 0.3802, 0.6933], ["Hf", 0.0202, 0.1637, 0.7665], ["Hf", 0.878, 0.4275, 0.3513], ["Mg", 0.1815, 0.5376, 0.5985], ["O", 0.7163, 0.8081, 0.3401], ["O", 0.7092, 0.3583, 0.3144], ["Hf", 0.2081, 0.3929, 0.4899], ["O", 0.8606, 0.2059, 0.6074], ["O", 0.321, 0.5243, 0.6463], ["O", 0.9704, 0.9686, 0.8041], ["Hf", 0.1718, 0.021, 0.6574], ["O", 0.3808, 0.8481, 0.4993], ["O", 0.8382, 0.3174, 0.4186], ["O", 0.1515, 0.0634, 0.7373], ["O", 0.6786, 0.7126, 0.4469], ["O", 0.1844, 0.3121, 0.5602], ["O", 0.0412, 0.0658, 0.6235], ["O", 0.4913, 0.1899, 0.7174], ["O", 0.5957, 0.4528, 0.6575], ["O", 0.0111, 0.3414, 0.7465], ["O", 0.2569, 0.1147, 0.4143], ["O", 0.325, 0.5736, 0.2736], ["Hf", 0.6691, 0.0374, 0.5925], ["O", 0.0177, 0.0335, 0.5015], ["O", 0.9399, 0.834, 0.434], ["O", 0.7226, 0.1856, 0.7645], ["O", 0.4052, 0.8163, 0.8477], ["Hf", 0.5418, 0.6867, 0.2892], ["O", 0.005, 0.2809, 0.4836], ["O", 0.0012, 0.6431, 0.7385], ["Hf", 0.1777, 0.4924, 0.3367], ["O", 0.8135, 0.7059, 0.7644], ["Hf", 0.0199, 0.8396, 0.7639], ["O", 0.4662, 0.7349, 0.3489], ["Mg", 0.1973, 0.4622, 0.7164], ["O", 0.2255, 0.8798, 0.4102], ["Mg", 0.715, 0.0585, 0.7114], ["O", 0.27, 0.6027, 0.7724], ["O", 0.3008, 0.9063, 0.3182], ["Hf", 0.8701, 0.3815, 0.6261], ["O", 0.5321, 0.6621, 0.7274], ["O", 0.4651, 0.3288, 0.5764], ["O", 0.1847, 0.7114, 0.5934], ["O", 0.5702, 0.1188, 0.849], ["O", 0.184, 0.6231, 0.3896], ["O", 0.4931, 0.827, 0.5884], ["Hf", 0.7132, 0.064, 0.8303], ["Hf", 0.6538, 0.5833, 0.7252], ["O", 0.2965, 0.0764, 0.519], ["O", 0.3556, 0.0439, 0.6271], ["Hf", 0.4636, 0.7149, 0.5234], ["O", 0.203, 0.875, 0.6996], ["O", 0.974, 0.8469, 0.6833], ["O", 0.5076, 0.1663, 0.4466], ["Mg", 0.4074, 0.965, 0.6888], ["O", 0.8137, 0.9844, 0.4208], ["O", 0.6625, 0.9194, 0.8854], ["O", 0.6383, 0.4644, 0.5028], ["Hf", 0.6068, 0.8296, 0.404], ["O", 0.5349, 0.6149, 0.5689], ["Hf", 0.384, 0.0505, 0.3806], ["O", 0.16, 0.8658, 0.8183], ["Hf", 0.8733, 0.3428, 0.4956], ["Hf", 0.2472, 0.2538, 0.3636], ["Mg", 0.4982, 0.5322, 0.4253], ["O", 0.0384, 0.1077, 0.3625], ["O", 0.2677, 0.5664, 0.5254], ["O", 0.601, 0.8277, 0.2369], ["O", 0.7363, 0.1545, 0.5139], ["Mg", 0.0009, 0.1484, 0.564], ["O", 0.8858, 0.5988, 0.6151], ["Hf", 0.5288, 0.2428, 0.6406], ["Hf", 0.6709, 0.539, 0.5852], ["O", 0.1925, 0.3125, 0.2955], ["O", 0.6067, 0.103, 0.6538], ["O", 0.6289, 0.891, 0.4901], ["O", 0.8927, 0.0575, 0.7094], ["O", 0.2211, 0.3186, 0.7567], ["O", 0.3236, 0.2342, 0.665], ["O", 0.6427, 0.4889, 0.3979], ["O", 0.0538, 0.5727, 0.3066], ["Hf", 0.0668, 0.7094, 0.6628], ["O", 0.4204, 0.9419, 0.7633], ["O", 0.5899, 0.5445, 0.2766], ["O", 0.0564, 0.5137, 0.6629], ["O", 0.1345, 0.8156, 0.5044], ["O", 0.9169, 0.6061, 0.3857], ["O", 0.9931, 0.4672, 0.5586], ["Hf", 0.4609, 0.2796, 0.501], ["O", 0.6782, 0.9204, 0.6557], ["Hf", 0.5566, 0.0326, 0.4804], ["O", 0.9877, 0.3359, 0.338], ["Mg", 0.33, 0.3673, 0.6133], ["Hf", 0.5665, 0.4072, 0.3279], ["O", 0.3837, 0.1573, 0.8102], ["O", 0.1775, 0.3647, 0.4043], ["O", 0.8098, 0.9588, 0.5687], ["Hf", 0.9114, 0.9108, 0.365], ["O", 0.371, 0.3721, 0.4703], ["O", 0.0159, 0.8447, 0.3265], ["O", 0.4064, 0.2087, 0.3341], ["Hf", 0.907, 0.4391, 0.7516], ["Hf", 0.2962, 0.914, 0.5616], ["O", 0.4373, 0.6677, 0.4442], ["O", 0.91, 0.1563, 0.8282], ["O", 0.8362, 0.7141, 0.5284], ["O", 0.6489, 0.9239, 0.775], ["Hf", 0.3434, 0.2441, 0.7469], ["Hf", 0.8579, 0.9205, 0.65], ["O", 0.5047, 0.9515, 0.4045], ["Hf", 0.4543, 0.7795, 0.7652], ["Hf", 0.7906, 0.6094, 0.4485], ["Hf", 0.1385, 0.9731, 0.4687], ["O", 0.4183, 0.7922, 0.6895], ["Hf", 0.602, 0.2563, 0.7888], ["Hf", 0.3543, 0.9699, 0.8282], ["O", 0.7049, 0.7057, 0.6471], ["O", 0.1072, 0.8663, 0.6001], ["O", 0.5358, 0.4096, 0.7654], ["Hf", 0.5146, 0.7099, 0.6476], ["Hf", 0.1004, 0.7397, 0.3509], ["O", 0.7773, 0.4173, 0.8065], ["Mg", 0.9605, 0.2127, 0.4026], ["H", 0.3296, 0.9188, 0.2821], ["H", 0.2989, 0.5023, 0.248], ["H", 0.1009, 0.2475, 0.2863], ["H", 0.6722, 0.8659, 0.2115], ["H", 0.4794, 0.8351, 0.872], ["H", 0.2349, 0.5695, 0.8069], ["H", 0.69, 0.9225, 0.9213], ["H", 0.8896, 0.9302, 0.8249]]}, "structure_after_r2scan": {"lattice_angstrom": [[11.46, 0.0, 0.0], [-5.73, 9.924, 0.0], [0.0, 0.0, 25.388]], "sites_fractional": [["Mo", 0.1297, 0.6711, 0.068], ["Se", 0.796, 0.3374, 0.0023], ["Se", 0.797, 0.3384, 0.1337], ["Mo", 0.2968, 0.0044, 0.0682], ["Se", 0.9634, 0.6711, 0.0024], ["Se", 0.9633, 0.6711, 0.1336], ["Mo", 0.1295, 0.1707, 0.0678], ["Se", 0.7962, 0.8374, 0.0026], ["Se", 0.7959, 0.8368, 0.1332], ["Mo", 0.2958, 0.5037, 0.0674], ["Se", 0.9622, 0.1704, 0.0023], ["Se", 0.9631, 0.1711, 0.1334], ["Mo", 0.4631, 0.8372, 0.0682], ["Se", 0.1289, 0.5042, 0.0023], ["Se", 0.1295, 0.5039, 0.1332], ["Mo", 0.463, 0.3377, 0.0679], ["Se", 0.1303, 0.0041, 0.0025], ["Se", 0.1299, 0.0044, 0.1334], ["Mo", 0.6288, 0.6701, 0.0679], ["Se", 0.2962, 0.337, 0.0022], ["Se", 0.2961, 0.3377, 0.1333], ["Mo", 0.7961, 0.0045, 0.068], ["Se", 0.4629, 0.6711, 0.0022], ["Se", 0.4612, 0.6685, 0.1331], ["Mo", 0.6301, 0.172, 0.0683], ["Se", 0.297, 0.838, 0.0026], ["Se", 0.2965, 0.8373, 0.1337], ["Mo", 0.7968, 0.5045, 0.0679], ["Se", 0.4633, 0.171, 0.0026], ["Se", 0.4632, 0.1717, 0.1337], ["Mo", 0.9635, 0.8375, 0.068], ["Se", 0.6297, 0.5041, 0.0024], ["Se", 0.6298, 0.5042, 0.1335], ["Mo", 0.9626, 0.3374, 0.0678], ["Se", 0.6295, 0.0055, 0.0032], ["Se", 0.6295, 0.0049, 0.1334], ["Hf", 0.8276, 0.8831, 0.4948], ["Hf", 0.0052, 0.6624, 0.5465], ["O", 0.7051, 0.3498, 0.5885], ["O", 0.5207, 0.0553, 0.554], ["O", 0.9091, 0.5381, 0.4844], ["O", 0.4219, 0.4362, 0.3577], ["Mg", 0.327, 0.7611, 0.4305], ["O", 0.7847, 0.3753, 0.6923], ["Hf", 0.0268, 0.16, 0.7675], ["Hf", 0.8957, 0.4344, 0.3476], ["Mg", 0.1873, 0.5362, 0.5987], ["O", 0.7257, 0.8147, 0.3375], ["O", 0.7254, 0.3651, 0.3116], ["Hf", 0.2203, 0.3926, 0.4897], ["O", 0.8676, 0.2041, 0.6064], ["O", 0.3274, 0.5224, 0.6465], ["O", 0.9852, 0.971, 0.8073], ["Hf", 0.1792, 0.0199, 0.6568], ["O", 0.3891, 0.8466, 0.4997], ["O", 0.8563, 0.3241, 0.4148], ["O", 0.1574, 0.0601, 0.7369], ["O", 0.6853, 0.7079, 0.4457], ["O", 0.1922, 0.3082, 0.5591], ["O", 0.0474, 0.0651, 0.6244], ["O", 0.4966, 0.1862, 0.7178], ["O", 0.6033, 0.4515, 0.6579], ["O", 0.0162, 0.3368, 0.7463], ["O", 0.2582, 0.108, 0.4116], ["O", 0.3399, 0.5752, 0.2703], ["Hf", 0.6758, 0.0351, 0.5928], ["O", 0.0251, 0.0303, 0.5014], ["O", 0.9478, 0.8328, 0.4334], ["O", 0.7283, 0.1836, 0.765], ["O", 0.4171, 0.8194, 0.8495], ["Hf", 0.5559, 0.6894, 0.287], ["O", 0.0183, 0.2857, 0.4809], ["O", 0.0059, 0.6407, 0.7377], ["Hf", 0.1988, 0.5014, 0.3353], ["O", 0.8209, 0.7076, 0.764], ["Hf", 0.0289, 0.8398, 0.7639], ["O", 0.4709, 0.718, 0.349], ["Mg", 0.2041, 0.459, 0.7172], ["O", 0.2353, 0.8783, 0.4104], ["Mg", 0.721, 0.0543, 0.7125], ["O", 0.2772, 0.5983, 0.7737], ["O", 0.3117, 0.9055, 0.3179], ["Hf", 0.8765, 0.3798, 0.6248], ["O", 0.5386, 0.6609, 0.7286], ["O", 0.4716, 0.3268, 0.5768], ["O", 0.19, 0.7095, 0.5934], ["O", 0.577, 0.1211, 0.8493], ["O", 0.1912, 0.6213, 0.3898], ["O", 0.4954, 0.824, 0.5896], ["Hf", 0.7179, 0.0636, 0.8314], ["Hf", 0.661, 0.583, 0.7255], ["O", 0.3054, 0.0734, 0.518], ["O", 0.364, 0.0425, 0.6267], ["Hf", 0.4709, 0.7142, 0.5244], ["O", 0.2094, 0.8736, 0.6995], ["O", 0.9819, 0.8451, 0.6826], ["O", 0.5132, 0.1611, 0.4457], ["Mg", 0.4139, 0.9641, 0.6901], ["O", 0.8182, 0.9755, 0.4214], ["O", 0.665, 0.9338, 0.8929], ["O", 0.6482, 0.462, 0.5025], ["Hf", 0.6118, 0.8243, 0.4035], ["O", 0.5437, 0.615, 0.5692], ["Hf", 0.3921, 0.0501, 0.3803], ["O", 0.1673, 0.8629, 0.8181], ["Hf", 0.8852, 0.3447, 0.4927], ["Hf", 0.2571, 0.2527, 0.3614], ["Mg", 0.5063, 0.5284, 0.4248], ["O", 0.0442, 0.1117, 0.3612], ["O", 0.2756, 0.5638, 0.5263], ["O", 0.6078, 0.8329, 0.2352], ["O", 0.7463, 0.1581, 0.5108], ["Mg", 0.0083, 0.1444, 0.5638], ["O", 0.892, 0.5963, 0.6143], ["Hf", 0.537, 0.2418, 0.6415], ["Hf", 0.6785, 0.5372, 0.5857], ["O", 0.2055, 0.3139, 0.2935], ["O", 0.6148, 0.1012, 0.654], ["O", 0.6364, 0.8878, 0.4907], ["O", 0.8984, 0.0528, 0.7108], ["O", 0.227, 0.3155, 0.7579], ["O", 0.3307, 0.2324, 0.6653], ["O", 0.6526, 0.4855, 0.3968], ["O", 0.074, 0.5836, 0.3045], ["Hf", 0.0723, 0.708, 0.6627], ["O", 0.4259, 0.9398, 0.7645], ["O", 0.6046, 0.548, 0.2764], ["O", 0.0614, 0.5106, 0.6625], ["O", 0.1434, 0.8124, 0.5037], ["O", 0.9281, 0.608, 0.3838], ["O", 0.9994, 0.465, 0.5574], ["Hf", 0.4736, 0.2791, 0.5021], ["O", 0.6847, 0.9178, 0.6559], ["Hf", 0.5663, 0.03, 0.4797], ["O", 0.0083, 0.3461, 0.3341], ["Mg", 0.3356, 0.3644, 0.6134], ["Hf", 0.5785, 0.407, 0.3265], ["O", 0.3885, 0.1545, 0.8101], ["O", 0.1928, 0.3676, 0.4027], ["O", 0.8161, 0.9553, 0.5688], ["Hf", 0.9195, 0.9148, 0.3648], ["O", 0.3807, 0.3671, 0.4703], ["O", 0.0272, 0.8503, 0.3273], ["O", 0.4187, 0.2082, 0.3337], ["Hf", 0.9126, 0.4356, 0.7507], ["Hf", 0.3049, 0.9119, 0.5617], ["O", 0.4439, 0.6641, 0.4453], ["O", 0.9138, 0.151, 0.8287], ["O", 0.8448, 0.7125, 0.5274], ["O", 0.6545, 0.9213, 0.777], ["Hf", 0.3496, 0.2419, 0.7472], ["Hf", 0.865, 0.9185, 0.6507], ["O", 0.5128, 0.9444, 0.4042], ["Hf", 0.4605, 0.7776, 0.767], ["Hf", 0.8004, 0.6084, 0.4466], ["Hf", 0.1468, 0.9704, 0.4685], ["O", 0.4269, 0.7922, 0.691], ["Hf", 0.6084, 0.2556, 0.789], ["Hf", 0.3614, 0.969, 0.8295], ["O", 0.7117, 0.7035, 0.6483], ["O", 0.1148, 0.8668, 0.5991], ["O", 0.5421, 0.4078, 0.765], ["Hf", 0.5207, 0.7087, 0.6488], ["Hf", 0.1117, 0.7442, 0.3501], ["O", 0.7851, 0.4175, 0.8055], ["Mg", 0.9805, 0.2289, 0.3994], ["H", 0.3454, 0.9122, 0.2827], ["H", 0.3113, 0.5026, 0.2452], ["H", 0.112, 0.2536, 0.285], ["H", 0.6945, 0.9062, 0.2251], ["H", 0.4894, 0.8385, 0.8749], ["H", 0.2412, 0.5615, 0.8078], ["H", 0.7127, 0.8979, 0.9115], ["H", 0.9143, 0.9392, 0.8333]]}, "definitions": "The barrier for holes is the channel's valence edge less the insulator's, and that for electrons is the insulator's conduction edge less the channel's. By our own rule, the glass's valence edge passes over one filled level for every 20 anions, which in oxides usually puts it 0.2 to 0.7 eV under the highest, and with nitrogen can put it further. Its conduction edge passes over up to as many empty levels that are spread over fewer than ten atoms.", "run_times": ["r²SCAN and HSE06 on the channel in our DFT code, 2 runs (3 to 12 atoms): 10 to 58 s each on 16 vCPUs (AMD EPYC).", "melt, quench and vibrations of the glass with PET-MAD, 6 runs (98 atoms): 1,162 to 2,651 s each on 4 vCPUs (AMD EPYC, Intel Xeon).", "r²SCAN relaxation of the glass in our DFT code, 6 runs (98 atoms): 187 to 298 s each on 16 vCPUs (AMD EPYC).", "levels of the glass in our DFT code, once with HSE06 and twice with dielectric-dependent PBE0, 6 runs (98 atoms): 358 to 426 s each on 16 vCPUs (AMD EPYC).", "melt and quench of the film with PET-MAD, 16 runs (138 atoms): 1,072 to 2,748 s each on 4 vCPUs (AMD EPYC, Intel Xeon).", "relaxation of the sheet on the film with PET-MAD and D3, 16 runs (174 atoms): 331 to 861 s each on 4 vCPUs (AMD EPYC, Intel Xeon).", "r²SCAN+rVV10 relaxation of the stack in our DFT code, 16 runs (174 atoms): 94 to 286 s each on 16 vCPUs (AMD EPYC, Intel Xeon)."]}